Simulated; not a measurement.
{"formula": "MgSeO4", "space_group": "Pnma", "property": "point defect", "of": {"defect": "Cl on O's site", "site": ["O", "4c", 0.1219, 0.25, 0.7941]}, "method": {"name": "r²SCAN supercell at one k-point, searched from several starting structures in PBEsol, corrected for its size, and set against HSE06's band edges", "program": "VASP 6.6.1, with our DFT code for the band edges and the permittivity, and pydefect 0.10.1 for the correction"}, "notes": ["The remaining notes are on the crystal's structure and ground state.", "The gap in r²SCAN is typically 20 to 30% too narrow, by our tests."], "caution": "Some of these results are doubtful; see the notes after them.", "structure": {"cell": {"a": 9.035, "b": 6.712, "c": 4.918}, "sites": [["Mg", "4a", 0, 0, 0], ["Se", "4c", 0.1808, 0.25, 0.4756], ["O", "4c", 0.1219, 0.25, 0.7941], ["O", "4c", 0.3644, 0.25, 0.4444], ["O", "8d", 0.1247, 0.0467, 0.3281]], "relaxed_in": "r²SCAN", "starting_structure": "a calculated one from the Materials Project"}, "values": {"host_band_gap_eV": 5.63, "stable_charges": [1, -1], "further_charges_may_be_stable": true, "transition_levels": [{"charges": "+1/-1", "above_valence_band_eV": 3.0, "below_conduction_band_eV": 2.62}], "formation_energy_with_fermi_level_at_valence_band_top_eV": {"+1": 0.08, "0": 3.16, "-1": 6.08}, "formation_energy_with_fermi_level_in_mid_gap_eV": 2.89, "growth_for_these_energies": {"chemical_potentials_from_elements_at_0_K_eV": {"Cl": -1.2, "O": -0.44}, "in_equilibrium_with": ["Cl₂ gas at 1000 K and 1 bar", "solid MgSeO₃ (structure by analogy)"]}, "capture_of_a_carrier": {"charge_before": -1, "captures": "hole", "zero_phonon_line_eV": 2.92, "relaxation_energy_eV": 0.81, "mean_phonon_energy_meV": 59, "huang_rhys_factor": null, "classical_barrier_to_nonradiative_capture_eV": 1.36, "emission_peak_if_radiative_eV": 2.11, "emission_width_at_300_K_eV": 0.57}}, "ground_state": {"method": "r²SCAN", "program": "our DFT code", "energy_above_hull_meV_per_atom": 0, "magnetic_order": "none"}, "notes_on_the_results": {"notes": ["Charges from +1 to −1 were calculated, in a supercell of 96 atoms whose images lie 11.3 Å apart. There, at one mean-value k-point, away from Γ, VASP relaxed 13 defect structures with PBEsol, and then, with r²SCAN, the best at each charge that the defect held. A relaxation stops, often at its first step in the second functional, once it is predicted to gain under 4 meV more in the first or 8 meV in the second, and that gain is counted. One that runs out of steps may have up to 50 meV left. The size correction (after Kumagai and Oba) uses a static permittivity of 7.2 to 8.5 by axis. Of three sites it is on the one that is lowest at a charge of +1, by 0.25 and 0.49 eV in PBEsol. Its other charges were started only there, and on another site its levels may differ.", "Aligned by the mean electrostatic potential, HSE06's valence-band top lies 0.87 eV below r²SCAN's, and its conduction-band bottom 0.48 eV above r²SCAN's, whose gap is 4.27 eV with the supercell's settings. Unless it is said below, a deep level stays put while those edges move, so its depth changes by that edge's shift.", "The level (+1/−1) takes more than one electron at once, but there the charge 0 lies 0.08 eV higher, so near that a negative U isn't shown.", "At a charge of +1, it has 1 Se at 2.14 Å and 2 Mg at 2.69 Å, where O had 1 Se at 1.65 Å and 2 Mg at 2.25 Å, and lies 0.4 Å off the site. At a charge of −1, it has 2 Mg at 2.34 Å, where O had 1 Se at 1.65 Å and 2 Mg at 2.25 Å (of which 1 Se is now 3.40 Å away), and one Se atom has moved 1.7 Å away from the defect's site.", "By these energies the crystal can't form from O₂ at 1000 K and 1 bar (−1.10 eV for O), so the growth that needs the least of that gas is taken, whether or not it is the best.", "At a charge of −1 the defect can capture a hole from the valence-band top, which frees 2.92 eV. The atoms then move, by 12.9 amu^½ Å in mass-weighted distance, and give 0.81 eV to phonons, so the emission peaks at 2.11 eV. Of that relaxation, 0.37 eV is the correction for the cell's size, mostly for the ions' polarisation beyond it. The motion and its forces are only those within the cell. By the forces that set off that motion, the phonons' mean energy is 59 meV, and so the Huang–Rhys factor is 14. That makes the band 0.52 eV wide at half its height in the cold, and 0.57 eV at 300 K. The two states' parabolas cross 1.4 eV up, which is the classical barrier to capture without light. Any error in HSE06's gap passes into these energies. This capture is at the level (0/−1), 2.92 eV above the valence-band top and 2.71 eV below the conduction-band bottom. That isn't among the levels above, since the state at a charge of 0 misses being stable by 0.08 eV where it comes nearest. In that state, with one unpaired electron and 92% of the atoms' spin on one Cl, one Se and three O, it has 2 Mg at 2.46 Å, 2 Se at 2.52 to 2.95 Å and 5 O at 2.77 to 2.90 Å, where O had 1 Se at 1.65 Å, 2 Mg at 2.25 Å and 5 O at 2.66 to 3.04 Å, and lies 0.7 Å off the site. Stiff modes rule the phonons' mean energy, and far softer ones the atoms' motion, so that Huang–Rhys factor can't be trusted. The hole is taken from its band's edge, though by this method it first traps itself in this crystal, by 0.91 eV, which would lower the zero-phonon line by as much. In our tests in GaN, this method's emission peaks were 0.15 to 0.9 eV too low.", "Only the nearest neighbours are listed, so longer bonds may be left out. HSE06 often makes so wide a gap too narrow, by a few tenths of an eV or, in the widest, by over 2 eV, so levels may lie further from one edge or both than is given, and one just inside the true gap may be missed. The edges' error also passes into the formation energies of charged states, and of those with a shallow or localised carrier.", "Another form of this crystal is 2 meV per atom lower, so this one may be unstable to a distortion that this supercell can't hold."], "on_the_method": {"known_error": "Twenty donors' levels were 0.15 eV from measured ones on average, but the seven deeper than 0.1 eV were 0.4 off and the worst 1.4; formation energies were 0.5 eV off for Schottky and Frenkel pairs, nearly all in halides, and a like calculation of neutral oxygen vacancies was 0.8 eV off."}}, "run_times": {"this_property": ["Our DFT code, r²SCAN single point (24 atoms, 36 k-points): 13 s on 4 vCPUs (AMD EPYC).", "Our DFT code, HSE06 single point with band energies (24 atoms, 16 k-points, bands at 2 k-points): 80 s on 16 vCPUs (AMD EPYC).", "Our DFT code, r²SCAN single point with band energies (24 atoms, 90 k-points, bands at 4 k-points): 21 s on 4 vCPUs (AMD EPYC).", "Our DFT code, r²SCAN DFPT Γ-point phonons, permittivity and Born charges with their ground state (24 atoms, 36 k-points, further k-points of its own for the field's response): 57 s on 16 vCPUs (AMD EPYC).", "pydefect, finite-size charge corrections, 13 runs: 2 to 4 s each on 4 vCPUs (AMD EPYC), summing to 38 s.", "Its runs, timed or not, include those on the perfect crystal, and any on an element, but not those behind its hull of competing phases."]}}